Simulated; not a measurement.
{"material": "amorphous SiO₂/largely crystalline HfO₂ with an oxide layer of 50% Ta and 50% Tl", "family": "dipole layers between amorphous silica and largely crystalline hafnia", "design": {"dopant": "Tl", "codopant": "Ta", "share": 50}, "added_cations_1e14_per_cm2": {"Ta": 3.63, "Tl": 3.63}, "method": "Learned potentials made this structure. NEP89 quenched the two films, and PET-MAD relaxed them, and then, with every mass set to 25 u, melted the middle of the stack at 5000 K, held it at 3200 K for 4.5 ps, cooled it to 1400 K in 9 ps and then to 100 K, and relaxed it. r²SCAN at 500 eV (PAW, Γ point, dipole correction) then relaxed it for up to 12 steps, towards 0.12 eV/Å. Atoms tagged 0 stayed where the potentials put them, and those tagged 2 moved as one body. The undoped stacks' and crystalline oxides' values were calculated beforehand in the DFT code, with the same PAW files. A threshold shift is the vacuum step of a blank, which is the same stack with a layer of HfO₂, less this stack's.", "check_against_measurements": "This method missed its check: for six elements, differences between mean shifts were 0.32 V off, where 0.25 was allowed and predicting no change gives 0.44. That supports a large change's direction, and not its size. The other quantities are unchecked. No measured shift was compared for Tl.", "limits": "There is no silicon channel, gate metal or fixed charge, and the layer was put at the interface by hand. The potentials have no explicit long-range electrostatics. PET-MAD's energies favour large dipoles more than r²SCAN's do, so it probably exaggerates differences between layers. The slab's free faces can set its gap. The melt's height is fixed by an assumed volume for each oxide, which the added thickness mostly repeats.", "note": "This is one small glass. Its step scatters from glass to glass by 0.6 to 1.2 V, depending on the layer, so only the mean of many is a prediction. A state's shares are as the DFT code divides it among the atoms, and another division would give other shares.", "zero_of_the_shifts": "The blank only adds HfO₂ to HfO₂, which should shift nothing, yet its vacuum step lies 0.26 ± 0.05 V from that of the stack with no layer, for an unknown cause. So the zero of these shifts is unsure by about that much, and those from the blank were mostly more negative than the measured ones.", "threshold_shift_of_all_cells_V": {"mean": -0.627, "standard_error": 0.073, "cells": 128, "mean_from_the_stack_with_no_layer": -0.362}, "r2SCAN": {"vacuum_step_hafnia_less_silica_eV": -0.03, "slab_gap_eV": 3.651, "highest_filled_state_shares": {"Si": 0.0, "O": 0.94, "Hf": 0.04, "Tl": 0.01, "Ta": 0.0}, "lowest_empty_state_shares": {"Si": 0.07, "O": 0.36, "Hf": 0.01, "Tl": 0.53, "Ta": 0.03}, "threshold_shift_V": -1.945, "largest_force_left_eV_per_angstrom": 0.086, "dopants": {"Ta": {"effective_coordination_number": 4.81, "oxygen_bond_angstrom": 1.935, "share_of_its_oxygens_on_Si": 0.35, "share_of_its_oxygens_on_Hf": 0.55}, "Tl": {"effective_coordination_number": 4.53, "oxygen_bond_angstrom": 2.781, "share_of_its_oxygens_on_Si": 0.32, "share_of_its_oxygens_on_Hf": 0.74}}, "Si_O_Si_bridges": 43, "oxygens_on_one_Si": 10, "O_O_bonds": 0}, "structure_from_the_learned_potentials": {"cell_angstrom": [10.5, 10.5, 30.0], "elements": "Si Si O O O Si O Si Si O O Si O O Si O O O O O O Si O O Si Si Si Si O O O Si O O O O Si O Si O O O O O Si O O O Si O O Si O Si O O Si O O O Si O Si O O O O O Si O Si O O O O Hf O Hf O Hf O O Hf O Hf Hf O O Hf O O O Hf O Hf O Hf O O O Hf O Hf O Hf Hf O Hf O O O O O O O O O O O O Hf O O O O Hf Hf O O Hf O O O Hf Hf Hf O Hf O O Hf O O O O Tl Tl O O O O Tl Ta O Tl O O O Ta Ta O O O Ta", "tags": "01101100010001111011011010111101100111011111110010010011101000001100010021211111222212222112121221111122111221211121212122121212122221222111221111111111111111111111", "positions_angstrom": [[5.265, 9.789, 6.483], [7.44, 5.802, 9.53], [1.696, 5.496, 13.338], [4.364, 3.748, 6.888], [8.652, 5.44, 10.582], [0.516, 4.655, 14.13], [2.082, 4.79, 7.539], [4.171, 7.804, 8.496], [0.012, 1.104, 7.21], [3.595, 9.734, 12.58], [4.382, 6.175, 8.216], [0.307, 8.926, 6.218], [2.952, 1.602, 7.693], [7.842, 3.49, 12.368], [10.153, 5.784, 10.02], [8.871, 3.538, 17.117], [7.756, 3.934, 14.834], [5.263, 8.869, 7.861], [7.546, 2.264, 10.195], [1.533, 0.868, 12.658], [6.665, 4.502, 9.009], [4.94, 7.179, 11.09], [1.775, 2.925, 9.403], [0.81, 10.486, 6.322], [0.167, 1.643, 13.091], [8.231, 9.89, 6.455], [2.306, 5.412, 11.835], [7.04, 7.484, 13.215], [1.042, 5.852, 10.885], [8.059, 6.334, 16.441], [0.596, 0.721, 8.708], [4.431, 5.5, 14.8], [9.646, 5.164, 13.426], [3.448, 6.298, 5.847], [4.139, 8.991, 5.557], [8.353, 9.476, 15.957], [3.008, 0.637, 11.986], [7.226, 5.917, 13.032], [2.056, 1.378, 9.026], [2.807, 3.902, 11.629], [9.878, 7.494, 9.859], [9.836, 1.972, 11.714], [6.266, 6.655, 10.274], [4.141, 7.013, 14.252], [8.197, 2.083, 11.68], [4.017, 1.821, 12.478], [1.498, 8.148, 5.427], [10.365, 4.466, 9.015], [8.117, 4.621, 13.442], [6.758, 9.815, 5.797], [2.825, 8.132, 7.638], [6.244, 3.173, 9.857], [8.307, 6.558, 8.308], [2.994, 7.885, 6.03], [4.162, 8.151, 10.054], [2.758, 0.652, 10.331], [4.231, 3.419, 12.275], [8.932, 0.849, 6.847], [3.68, 6.278, 11.6], [9.318, 9.075, 5.529], [3.603, 5.219, 7.108], [0.397, 2.699, 7.1], [4.455, 2.186, 7.495], [5.073, 0.924, 6.658], [5.406, 3.631, 11.172], [0.592, 3.026, 13.885], [5.297, 2.321, 8.894], [10.45, 8.149, 7.637], [1.056, 3.74, 8.208], [5.691, 7.943, 12.326], [9.045, 8.014, 8.466], [8.076, 9.159, 7.888], [2.112, 5.703, 24.513], [2.112, 4.578, 20.959], [9.108, 5.703, 24.509], [0.324, 6.053, 20.546], [7.372, 7.716, 18.624], [3.855, 6.035, 20.364], [6.696, 10.356, 18.69], [7.285, 0.533, 20.402], [9.101, 2.893, 24.569], [2.107, 0.452, 24.519], [0.359, 1.744, 24.147], [0.363, 0.491, 22.563], [7.874, 10.172, 14.041], [9.114, 9.582, 23.049], [9.113, 0.454, 24.521], [0.358, 3.217, 22.761], [3.86, 6.993, 24.145], [0.415, 4.918, 18.855], [7.396, 4.912, 18.832], [5.609, 8.142, 24.572], [7.529, 6.287, 20.342], [5.605, 0.452, 24.505], [2.258, 8.586, 19.026], [7.368, 0.485, 22.563], [2.111, 4.33, 23.042], [9.123, 4.646, 20.882], [3.951, 2.396, 19.1], [1.759, 3.305, 17.372], [5.861, 3.232, 19.375], [5.574, 9.765, 20.93], [9.105, 4.328, 23.043], [7.346, 5.739, 22.563], [9.219, 3.624, 19.044], [3.908, 0.75, 20.461], [9.756, 0.645, 13.996], [5.603, 4.332, 23.046], [2.112, 2.895, 24.57], [9.271, 7.224, 20.454], [2.11, 8.145, 24.571], [0.795, 9.931, 18.652], [2.136, 9.705, 20.895], [2.132, 1.708, 20.718], [7.364, 8.463, 22.76], [0.113, 2.203, 19.367], [5.605, 5.7, 24.524], [9.127, 10.226, 20.844], [3.848, 0.483, 22.558], [1.594, 7.125, 17.585], [5.61, 9.574, 23.042], [5.602, 2.893, 24.57], [2.003, 7.139, 20.46], [3.861, 8.459, 22.752], [5.649, 1.779, 20.792], [3.855, 1.743, 24.139], [2.09, 3.249, 19.388], [3.857, 3.207, 22.744], [5.407, 4.593, 20.764], [7.359, 6.992, 24.147], [0.363, 8.463, 22.75], [0.364, 5.74, 22.558], [7.352, 3.213, 22.75], [0.488, 0.421, 20.362], [0.363, 6.996, 24.141], [2.111, 9.581, 23.044], [3.864, 5.736, 22.561], [5.553, 8.684, 19.095], [4.496, 4.311, 13.614], [5.721, 7.128, 20.566], [7.355, 1.746, 24.141], [9.115, 8.143, 24.573], [3.954, 7.44, 18.891], [7.76, 2.348, 19.615], [5.746, 5.395, 15.692], [0.925, 8.308, 15.548], [4.551, 1.1, 16.607], [5.858, 10.324, 14.364], [8.264, 8.511, 12.907], [6.567, 7.94, 14.683], [3.205, 5.196, 15.82], [0.318, 8.699, 12.02], [4.511, 8.965, 14.184], [3.189, 4.986, 18.702], [0.23, 1.331, 16.629], [5.569, 8.553, 16.947], [3.804, 9.987, 18.864], [6.042, 3.295, 17.353], [7.323, 8.066, 16.7], [7.279, 4.526, 16.591], [0.571, 5.12, 15.662], [7.553, 0.847, 12.448], [3.268, 9.474, 15.352], [1.892, 5.219, 17.137]]}, "structure_after_r2SCAN": {"cell_angstrom": [10.5, 10.5, 30.0], "elements": "Si Si O O O Si O Si Si O O Si O O Si O O O O O O Si O O Si Si Si Si O O O Si O O O O Si O Si O O O O O Si O O O Si O O Si O Si O O Si O O O Si O Si O O O O O Si O Si O O O O Hf O Hf O Hf O O Hf O Hf Hf O O Hf O O O Hf O Hf O Hf O O O Hf O Hf O Hf Hf O Hf O O O O O O O O O O O O Hf O O O O Hf Hf O O Hf O O O Hf Hf Hf O Hf O O Hf O O O O Tl Tl O O O O Tl Ta O Tl O O O Ta Ta O O O Ta", "tags": "01101100010001111011011010111101100111011111110010010011101000001100010021211111222212222112121221111122111221211121212122121212122221222111221111111111111111111111", "positions_angstrom": [[5.265, 9.789, 6.483], [7.435, 5.808, 9.531], [1.686, 5.529, 13.299], [4.364, 3.748, 6.888], [8.65, 5.453, 10.574], [0.487, 4.716, 14.09], [2.082, 4.79, 7.539], [4.171, 7.804, 8.496], [0.012, 1.104, 7.21], [3.555, 9.773, 12.582], [4.382, 6.175, 8.216], [0.307, 8.926, 6.218], [2.952, 1.602, 7.693], [7.82, 3.575, 12.342], [10.148, 5.8, 10.012], [8.828, 3.598, 17.084], [7.757, 4.027, 14.813], [5.263, 8.869, 7.861], [7.522, 2.272, 10.211], [1.496, 0.919, 12.639], [6.665, 4.502, 9.009], [4.939, 7.208, 11.083], [1.777, 2.924, 9.394], [0.81, 10.486, 6.322], [0.128, 1.687, 13.084], [8.231, 9.89, 6.455], [2.302, 5.443, 11.805], [7.023, 7.57, 13.19], [1.053, 5.884, 10.838], [7.999, 6.426, 16.428], [0.596, 0.721, 8.708], [4.392, 5.555, 14.779], [9.634, 5.246, 13.366], [3.448, 6.298, 5.847], [4.139, 8.991, 5.557], [8.33, 9.572, 15.964], [2.976, 0.676, 11.991], [7.208, 6.003, 13.014], [2.056, 1.378, 9.026], [2.797, 3.934, 11.586], [9.861, 7.516, 9.862], [9.79, 2.006, 11.712], [6.258, 6.673, 10.257], [4.14, 7.066, 14.216], [8.156, 2.14, 11.708], [3.98, 1.86, 12.486], [1.498, 8.148, 5.427], [10.365, 4.466, 9.015], [8.103, 4.706, 13.416], [6.758, 9.815, 5.797], [2.825, 8.132, 7.638], [6.231, 3.183, 9.864], [8.307, 6.558, 8.308], [2.994, 7.885, 6.03], [4.157, 8.175, 10.043], [2.756, 0.669, 10.334], [4.203, 3.452, 12.267], [8.932, 0.849, 6.847], [3.678, 6.303, 11.571], [9.318, 9.075, 5.529], [3.603, 5.219, 7.108], [0.397, 2.699, 7.1], [4.455, 2.186, 7.495], [5.073, 0.924, 6.658], [5.382, 3.649, 11.164], [0.548, 3.083, 13.862], [5.297, 2.321, 8.894], [10.45, 8.149, 7.637], [1.056, 3.74, 8.208], [5.679, 8.004, 12.294], [9.045, 8.014, 8.466], [8.076, 9.159, 7.888], [2.043, 5.788, 24.468], [2.042, 4.658, 20.91], [9.038, 5.788, 24.464], [0.25, 6.13, 20.51], [7.314, 7.765, 18.624], [3.78, 6.11, 20.331], [6.696, 10.376, 18.635], [7.226, 0.606, 20.351], [9.031, 2.979, 24.524], [2.037, 0.538, 24.474], [0.289, 1.83, 24.102], [0.293, 0.576, 22.518], [7.807, 10.224, 14.063], [9.045, 9.667, 23.004], [9.043, 0.539, 24.476], [0.288, 3.302, 22.716], [3.79, 7.078, 24.1], [0.357, 4.983, 18.811], [7.323, 4.977, 18.772], [5.54, 8.228, 24.527], [7.449, 6.344, 20.32], [5.536, 0.537, 24.46], [2.195, 8.671, 19.0], [7.298, 0.571, 22.518], [2.041, 4.415, 22.997], [9.046, 4.72, 20.831], [3.884, 2.469, 19.06], [1.693, 3.372, 17.331], [5.791, 3.301, 19.33], [5.506, 9.851, 20.875], [9.036, 4.413, 22.998], [7.276, 5.824, 22.518], [9.153, 3.692, 19.014], [3.841, 0.83, 20.421], [9.724, 0.68, 13.982], [5.533, 4.418, 23.001], [2.043, 2.98, 24.525], [9.19, 7.287, 20.444], [2.04, 8.23, 24.526], [0.717, 9.991, 18.612], [2.076, 9.788, 20.844], [2.062, 1.782, 20.673], [7.295, 8.548, 22.715], [0.036, 2.274, 19.345], [5.536, 5.786, 24.479], [9.062, 10.309, 20.804], [3.778, 0.569, 22.513], [1.524, 7.188, 17.557], [5.541, 9.659, 22.997], [5.533, 2.978, 24.525], [1.919, 7.221, 20.422], [3.791, 8.544, 22.707], [5.589, 1.856, 20.733], [3.785, 1.828, 24.094], [2.02, 3.316, 19.354], [3.787, 3.292, 22.699], [5.356, 4.678, 20.712], [7.29, 7.077, 24.102], [0.293, 8.548, 22.705], [0.295, 5.825, 22.513], [7.283, 3.298, 22.706], [0.416, 0.493, 20.32], [0.293, 7.082, 24.096], [2.042, 9.666, 22.999], [3.794, 5.821, 22.516], [5.483, 8.749, 19.069], [4.451, 4.364, 13.594], [5.647, 7.207, 20.54], [7.286, 1.832, 24.096], [9.045, 8.228, 24.528], [3.88, 7.514, 18.866], [7.694, 2.413, 19.555], [5.717, 5.453, 15.655], [0.779, 8.383, 15.594], [4.381, 1.248, 16.557], [5.78, 10.406, 14.393], [8.238, 8.601, 12.86], [6.575, 8.071, 14.652], [3.165, 5.259, 15.795], [0.288, 8.694, 12.144], [4.464, 9.028, 14.199], [3.135, 5.055, 18.66], [0.061, 1.409, 16.621], [5.518, 8.571, 16.91], [3.749, 10.064, 18.816], [6.001, 3.338, 17.298], [7.297, 8.162, 16.724], [7.239, 4.6, 16.577], [0.529, 5.21, 15.613], [7.482, 0.938, 12.502], [3.191, 9.5, 15.339], [1.834, 5.281, 17.107]]}, "run_times": ["melt and quench of 2 cells with the learned potential PET-MAD, 64 runs (164 atoms): 2,117 to 5,622 s each on 4 vCPUs (AMD EPYC, Intel Xeon).", "r²SCAN relaxation, 128 runs (164 atoms): 115 to 777 s each on 16 vCPUs (AMD EPYC, Intel Xeon).", "HSE06 single point, 4 runs (164 atoms): 643 to 810 s each on 16 vCPUs (AMD EPYC)."]}